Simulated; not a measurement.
{"formula": "NaNpOsO6", "space_group": "P-31c", "property": "band gap", "method": {"name": "HSE06, without phonons or spin–orbit coupling", "program": "dft", "known_error": "We have no test on such magnets, and in our tests on four magnetic dioxides of actinides HSE06 missed the measured gap by 0.3 eV on average."}, "notes": ["HSE06's band edges were sought on its k-mesh, at points where the ground state's bands lie at or near their edges, and where its own levels pointed to a narrower gap. So a place that symmetry doesn't fix is usually taken from those bands, and is only rough.", "Spin–orbit coupling, which is left out, splits a partly filled f shell, and may change this gap markedly.", "Coordinates of k are in the reciprocal axes of the conventional cell.", "The remaining notes are on the crystal's structure and ground state.", "A partly filled 5f shell has several states in r²SCAN, and a calculation can end in one that is up to 0.1 eV per atom above the lowest, with another gap and another ranking of the magnetic orders.", "The ground state's moments on neptunium are the spins alone, without the orbital moments that spin–orbit coupling brings. The real moments on neptunium, and their order, may be quite different, or they may vanish.", "r²SCAN puts the filled 5f levels of neptunium too high and the empty ones too low, so the real gap may be much wider than r²SCAN's, as it was by 1.5 to 2 eV in our tests of three dioxides.", "The magnetic orders were compared without spin–orbit coupling, which is strong on Os, and can change which is lowest.", "r²SCAN can choose the wrong magnetic order, or give one to a crystal that really has none."], "caution": "The crystal's structure or ground state is in some doubt; see the notes after the results.", "structure": {"cell": {"a": 5.371, "c": 9.933}, "sites": [["Na", "2b", 0, 0, 0], ["Np", "2c", "1/3", "2/3", 0.25], ["Os", "2d", "2/3", "1/3", 0.25], ["O", "12i", 0.0179, 0.3708, 0.6437]], "relaxed_in": "r²SCAN", "starting_structure": "a calculated one from the Alexandria database"}, "values": {"band_gap_eV": 1.89, "gap_type": "indirect", "valence_top_at": "A", "conduction_bottom_at": "near k = (0.65, −0.33, 0.08)", "least_direct_gap_eV": 2.1, "least_direct_gap_at": "near k = (0.65, −0.33, 0.08)", "band_gap_with_spin_orbit_eV": null}, "ground_state": {"method": "r²SCAN", "program": "dft", "energy_above_hull_meV_per_atom": 66, "band_gap_eV": 0.71, "band_gap_with_spin_orbit_eV": 0.68, "magnetic_order": "antiferromagnetic", "kind_of_order_is_decided_in_this_method": false}, "notes_on_the_results": {"notes": ["HSE06 with spin–orbit coupling isn't set up here for magnets. The change that the coupling makes in r²SCAN would leave a gap of 1.85 eV, but what it does to this partly filled shell there needn't hold in HSE06.", "The remaining notes are on the crystal's structure and ground state.", "The magnetic order is undecided, since the lowest states are too close to rank with confidence.", "The gap depends on the order: in r²SCAN and on the same k-points, another state, with a net moment of 4.0 μB per formula unit, has a gap that is 0.06 eV narrower."]}, "run_times": {"this_property": ["HSE06 single point with band energies, 2 runs (18 atoms, 48 k-points, bands at 5 k-points, spin-polarised): 4.6 to 7.2 min each on 16 vCPUs (Intel Xeon).", "PBEsol+U single point, 2 runs (18 atoms, 12 k-points, spin-polarised): 20 to 21 s each on 4 vCPUs (Intel Xeon).", "PBEsol+U search for the lowest filling of the orbitals (18 atoms, 12 k-points, spin-polarised, light settings): 43 s on 4 vCPUs (Intel Xeon).", "Together these used 3.2 vCPU-hours."]}}